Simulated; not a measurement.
{"formula": "RbCdCo2Br8", "space_group": "R-3", "property": "relaxed structure and formation energy", "method": {"name": "r²SCAN+U+rVV10 (U = 2.3 eV on Co)", "program": "dft", "known_error": "On oxides and halides with a U in our tests, it missed measured formation enthalpies by 0.03 eV per atom and volumes by 2% on average. Its competing phases and elements may have used any of our builds. Put on one zero, their energies agreed within 0.13 meV per atom in nine of ten, but about one magnetic run in fifty ended in another state."}, "notes": ["A learned potential took the relaxation's first steps, and DFT finished it. No distortion of lower symmetry was looked for, except any that an order of spins or orbitals brings, so the crystal may be unstable against one.", "The hull is built from a list of measured and predicted phases of these elements, in the same method. Most of those were relaxed by a learned potential and then loosely by DFT, which in a few left the potential's cell as it was.", "The energies of the metals with a U, and of O₂, F₂ and Cl₂, each have a shift that is fitted to measured formation enthalpies.", "The states at the Fermi level are averaged over about 0.1 eV.", "A label such as Br1 counts that element's sites, in the structure's order.", "The formation energy is relative to bcc Rb, hcp Cd, Co's fitted energy and solid Br₂.", "Our list of phases has no other structure of this formula, so none was compared.", "r²SCAN+U+rVV10 can choose the wrong magnetic order, or give one to a crystal that really has none."], "caution": "Some of these results are doubtful; see the notes after them.", "structure": {"cell": {"a": 6.651, "c": 27.951}, "sites": [["Rb", "3a", 0, 0, 0], ["Cd", "3b", 0, 0, 0.5], ["Co", "6c", 0, 0, 0.2492], ["Br", "6c", 0, 0, 0.3339], ["Br", "18f", -0.0033, 0.3157, 0.8904]], "relaxed_in": "r²SCAN+U+rVV10 (U = 2.3 eV on Co)", "before_relaxation": {"source": "a calculated one from the Alexandria database", "space_group": "R-3", "cell": {"a": 6.782, "c": 29.902}, "sites": [["Rb", "3a", 0, 0, 0], ["Cd", "3b", 0, 0, 0.5], ["Co", "6c", 0, 0, 0.2465], ["Br", "6c", 0, 0, 0.3243], ["Br", "18f", 0.0022, 0.3311, 0.8893]]}}, "values": {"formation_energy_eV_per_atom": -0.85, "energy_above_hull_meV_per_atom": 103, "band_gap_eV": 0.0, "states_at_fermi_level_per_eV_per_atom": 0.88, "unenhanced_sommerfeld_coefficient_mJ_per_K2_per_mol_of_atoms": 2.06, "density_g_per_cm3": 4.44, "volume_Å3_per_atom": 29.75, "magnetic_order": "antiferromagnetic", "kind_of_order_is_decided_in_this_method": true, "net_moment_μB_per_formula_unit": 0.0, "dimensions_of_bonding": 3, "is_polar": false, "nearest_neighbours_Å": {"Co–Br": 2.37, "Cd–Br": 2.76, "Rb–Br": 3.72}, "neighbours": {"Rb": "12 Br (6 at 3.72 and 6 at 3.84 Å) [RbBr₁₂ cuboctahedron]", "Cd": "6 Br at 2.76 Å [CdBr₆ octahedron]", "Co": "4 Br (1 at 2.37 and 3 at 2.40 Å) [CoBr₄ tetrahedron]", "Br1": "1 Co at 2.37 Å and 3 Rb at 3.84 Å", "Br2": "1 Co at 2.40 Å, 1 Cd at 2.76 Å (Co–Br–Cd 120°) and 1 Rb at 3.72 Å"}, "lowest_mixture_of_other_formulas": [{"formula": "CoBr2", "space_group": "P-3m1", "share_of_atoms": 0.5, "formation_energy_eV_per_atom": -0.679, "structure_is_from": "the Materials Project"}, {"formula": "RbCdBr3", "space_group": "Pnma", "share_of_atoms": 0.208, "formation_energy_eV_per_atom": -1.463, "structure_is_from": "the Materials Project"}, {"formula": "RbBr3", "space_group": "Pnma", "share_of_atoms": 0.167, "formation_energy_eV_per_atom": -1.063, "structure_is_by_analogy": true}, {"formula": "CdBr2", "space_group": "P6_3mc", "share_of_atoms": 0.125, "formation_energy_eV_per_atom": -1.048, "structure_is_from": "the Materials Project"}], "energy_above_that_mixture_meV_per_atom": 103}, "notes_on_the_results": {"notes": ["Through its 6 Br, Cd shares corners with 6 Co. Through its 4 Br, Co shares corners with 3 Cd. That count leaves out Rb.", "Occupations of the d shells' natural orbitals, out of 1 for each spin, with U = 2.3 eV on Co: Co, majority 1.00 × 3, 0.99 × 2 and minority 0.97, 0.94, 0.15, 0.13 × 2.", "The electrons with a U may settle in several states, and this is the lowest that a search found in this cell.", "Its Fermi level lies about 0.1 eV below a gap of about 2.7 eV, with 2 holes between them for every 24 atoms.", "The crystal comes out as a metal with its U, which suits insulators: a U favours moments, and an order of charges or orbitals that would open a gap can be missed."]}, "run_times": {"relaxation_and_ground_state": ["The learned potential PET-OMat, first guess at the structure, which DFT may not use (12 atoms): 14 s on 4 vCPUs (Intel Xeon).", "r²SCAN+U+rVV10 single point, 3 runs (12 atoms, 32 k-points, spin-polarised): 25 to 28 s each on 4 vCPUs (Intel Xeon), summing to 79 s.", "r²SCAN+U+rVV10 single point, 18 runs (spin-polarised): from 5 s (12 atoms, 81 k-points, light settings) to 2.4 min (24 atoms, 128 k-points) on 16 vCPUs, summing to 9.3 min.", "r²SCAN+U+rVV10 search for the lowest filling of the orbitals (12 atoms, 16 k-points, spin-polarised, light settings): 15 min on 4 vCPUs (Intel Xeon).", "r²SCAN+U+rVV10 search for the lowest filling of the orbitals (24 atoms, 6 k-points, spin-polarised, light settings): 25 s on 16 vCPUs (Intel Xeon).", "r²SCAN+U+rVV10 relaxation (12 atoms, 108 k-points, spin-polarised, 8 steps): 38 s on 16 vCPUs (Intel Xeon).", "r²SCAN+U+rVV10 single point (12 atoms, 81 k-points, light settings): 45 s on 4 vCPUs (Intel Xeon).", "r²SCAN+U+rVV10 single point with band energies (24 atoms, 128 k-points, bands at 214 k-points, spin-polarised): 3.1 min on 16 vCPUs (Intel Xeon).", "Together these used 4.7 vCPU-hours."]}}